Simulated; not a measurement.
{"formula": "K2Hg(CN)4", "space_group": "Fd-3m", "property": "the elastic constants, and the bulk, shear and Young's moduli", "method": {"name": "small strains, starting from the crystal as relaxed in BEEF-vdW", "program": "VASP 6.6.1", "run_in": "BEEF-vdW", "as_run": ["VASP strained the relaxed crystal, in BEEF-vdW."], "in_general": "The cell is strained slightly along each independent direction, its atoms are relaxed, and the elastic constants are read from the stresses, in the ground state's own method and magnetic order. The moduli are Hill's means for a dense polycrystal at 0 K. They say how a perfect crystal gives at first, and nothing of when it yields or breaks. Our DFT code, VASP or ABINIT gives the forces and stresses, and our own scripts fit the constants to them. Outside our DFT code they also relax the atoms, and they correct VASP's stress for its cutoff."}, "notes": ["VASP strained the relaxed crystal, in BEEF-vdW."], "structure": {"origin_choice": 2, "cell": {"a": 13.085}, "sites": [["K", "16c", 0, 0, 0], ["Hg", "8b", 0.375, 0.375, 0.375], ["C", "32e", 0.2763, 0.2763, 0.2763], ["N", "32e", 0.2248, 0.2248, 0.2248]], "relaxed_in": "BEEF-vdW", "starting_structure": "a calculated one from the Materials Project"}, "values": {"bulk_modulus_in_GPa": 16, "shear_modulus_in_GPa": 2, "Young's_modulus_in_GPa": 7}, "notes_on_the_results": {"notes": ["Elastic constants in GPa (atoms relaxed under strains of about 1%): C₁₁ = 20.6, C₁₂ = 14.2, C₄₄ = 2.0.", "A polycrystal, by Hill's mean: bulk modulus 16.3 GPa, shear modulus 2.4 GPa, Young's modulus 7.0 GPa, Poisson's ratio 0.43."]}, "run_times": {"this_calculation": ["The learned potential PET-OMat, finite-difference Hessian to precondition DFT's relaxation, 3 runs (22 atoms): 9 to 10 s each on 4 vCPUs (Intel Xeon), summing to 29 s.", "VASP, BEEF-vdW relaxation in a fixed cell for the elastic constants, 3 runs (22 atoms, 4×4×4 k-mesh): from 3.8 min (2 steps) to 21 min (7 steps) on 32 vCPUs, summing to 41 min.", "Together these used 22 vCPU-hours."]}}